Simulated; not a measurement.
{"formula": "Ba2MnScTe5", "space_group": "Cmc2_1", "property": "band gap", "method": {"name": "HSE06, without phonons or spin–orbit coupling", "program": "dft", "known_error": "In our tests HSE06 and r²SCAN disagreed on which magnets are half-metals, as on Co₂MnSi and Co₂FeSi, and we have no test of one spin's gap against measurement."}, "notes": ["HSE06 exaggerates a metal's splitting of the spins, and can make a half-metal of one that really has no such gap, or no moments.", "The calculation keeps the crystal's symmetry, so it could miss a gap that needs orbitals or charges to order, or atoms to pair.", "The remaining notes are on the crystal's structure and ground state.", "r²SCAN+rVV10 can give a metal moments that are too large, or that the real one lacks, and can choose the wrong order."], "structure": {"cell": {"a": 4.462, "b": 19.718, "c": 13.869}, "sites": [["Ba", "4a", 0, 0.1247, 0], ["Ba", "4a", 0, 0.1256, 0.3668], ["Mn", "4a", 0, 0.4377, 0.1038], ["Sc", "4a", 0, 0.2, 0.6982], ["Te", "4a", 0, 0.0439, 0.7067], ["Te", "4a", 0, 0.3065, 0.0505], ["Te", "4a", 0, 0.3016, 0.3355], ["Te", "4a", 0, 0.3442, 0.6837], ["Te", "4a", 0, 0.4993, 0.9369]], "relaxed_in": "r²SCAN+rVV10", "starting_structure": "a calculated one from the Alexandria database"}, "values": {"band_gap_eV": 0.0, "gap_of_one_spin_eV": 1.78}, "ground_state": {"method": "r²SCAN+rVV10", "program": "dft", "energy_above_hull_meV_per_atom": 48, "band_gap_eV": 0.0, "band_gap_with_spin_orbit_eV": 0.0, "magnetic_order": "ferromagnetic"}, "notes_on_the_results": {"notes": ["It is a half-metal in HSE06: the minority spin has a gap of 1.78 eV, with the Fermi level about 0.1 eV above the gap's lower edge.", "In r²SCAN+rVV10 it is a half-metal too."]}, "run_times": {"this_property": ["HSE06 single point with band energies, 2 runs (18 atoms, 24 k-points, bands at 8 k-points, spin-polarised): 2.9 to 3.0 min each on 32 vCPUs (Intel Xeon).", "PBEsol+U single point, 2 runs (18 atoms, 10 k-points, spin-polarised): 19 to 21 s each on 4 vCPUs (AMD EPYC).", "PBEsol+U search for the lowest filling of the orbitals (18 atoms, 10 k-points, spin-polarised, light settings): 48 s on 4 vCPUs (AMD EPYC).", "Together these used 3.2 vCPU-hours."]}}